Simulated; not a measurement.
{"formula": "TiHSeBr", "space_group": "R3m", "property": "one free layer's structure and bands, and the energy to peel it off the crystal", "method": {"name": "r²SCAN+rVV10", "program": "dft", "known_error": "In our tests its exfoliation energies lay within the wide scatter of measurements for three crystals and 35% under the one measurement for a fourth, the gaps of 11 monolayers were on average a fifth narrower than tunnelling spectra give on a substrate (which itself narrows them), and the ionisation energies of three dichalcogenides were within 0.15 eV of the usual values on a substrate, so that with the narrow gaps their affinities came out 0.4 to 0.6 eV too large, while wide-gap BN's ionisation energy was 1.5 eV too small."}, "notes": ["A layer's two faces differ, and the crystal's layers all point one way, so the free layer's energy includes that of the field across it, which the crystal lacks.", "Here k is in the reciprocal vectors of the layer's cell.", "The layer is polar, so its ionisation energies and affinities are for its lower face and then its upper one, by the heights in its structure.", "The layer's values leave out spin–orbit coupling.", "The shortest contact between the crystal's layers is Se–Br.", "The layer was relaxed with about 14 Å of vacuum between its images, keeping its symmetry, and wasn't tested for distortions or unstable vibrations. Its cell is converged to about 0.3% by its stress, with any steps made between relaxations in fixed cells.", "The space group and the ground state are the bulk crystal's, as are the sizes of the errors in the later notes, though their warnings about the method hold for the layer too.", "The remaining notes are on the crystal's structure and ground state.", "The gap in r²SCAN+rVV10 is typically 20 to 30% too narrow, by our tests."], "caution": "Some of these results are doubtful; see the notes after them.", "values": {"exfoliation_energy_meV_per_Å2": 21.1, "exfoliation_energy_meV_per_atom": 53, "layer_band_gap_eV": 1.6, "layer_gap_is_direct": null, "layer_least_direct_gap_eV": 1.66, "layer_least_direct_gap_at": "a point near k = (0.08, 0.06)", "layer_ionisation_energy_eV": [6.22, 5.15], "layer_electron_affinity_eV": [4.62, 3.55], "layer_step_in_vacuum_level_eV": 1.06, "layer_magnetic_order": "none", "layer_thickness_between_outermost_nuclei_Å": 3.51, "layer_strain_when_freed_percent": 0.0, "layer_spacing_in_the_crystal_Å": 6.76, "shortest_contact_between_layers_Å": 3.8}, "structure": {"free_layer": {"layer_group_in_its_standard_setting": "p3m1", "cell": {"a": 3.391, "b": 3.391, "gamma": 120.0}, "columns": ["element", "x", "y", "height_Å"], "atoms": [["Ti", 0.3333, 0.6667, -0.089], ["H", 0.6667, 0.3333, -0.064], ["Se", 0.0, 0.0, -1.756], ["Br", 0.0, 0.0, 1.756]], "relaxed_in": "r²SCAN+rVV10"}, "bulk_crystal": {"cell": {"a": 3.391, "c": 20.27}, "sites": [["Ti", "3a", 0, 0, 0], ["H", "3a", 0, 0, 0.3343], ["Se", "3a", 0, 0, 0.5843], ["Br", "3a", 0, 0, 0.7569]], "relaxed_in": "r²SCAN+rVV10", "starting_structure": "a calculated one from the Alexandria database"}}, "ground_state": {"method": "r²SCAN+rVV10", "program": "dft", "energy_above_hull_meV_per_atom": 26, "magnetic_order": "none"}, "notes_on_the_results": {"notes": ["The layer's gap comes out indirect, with its valence top at a point 0.2 of the way from Γ to K and its conduction bottom at a point 0.4 of the way from Γ to K, but by under 0.1 eV, too little for the method to settle.", "The layer's gap in HSE06 isn't given, since that is set up only for a layer with a gap of its own whose two faces' vacuum levels differ by under 0.5 eV."]}, "run_times": {"this_property": ["r²SCAN+rVV10 single point, 6 runs (4 atoms): from 4 s (49 k-points, cell with vacuum) to 10 s (196 k-points) on 4 vCPUs (Intel Xeon), summing to 49 s.", "r²SCAN+rVV10 relaxation in a fixed cell, 3 runs (4 atoms): from 6 s (49 k-points, cell with vacuum, 4 steps) to 15 s (196 k-points, 3 steps) on 4 vCPUs (Intel Xeon), summing to 29 s.", "r²SCAN+rVV10 single point with band energies, 3 runs (4 atoms, 49 k-points, cell with vacuum): from 10 s (bands at 15 k-points) to 15 s (bands at 41 k-points) on 4 vCPUs (Intel Xeon), summing to 38 s.", "Together these used 7.7 vCPU-minutes."]}}